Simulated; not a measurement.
{"material": "amorphous Zr₀.₇La₀.₃O₁.₈₅ on InAlAs₂", "family": "amorphous insulators on silicon, germanium and other cubic channels", "design": {"channel": "InAlAs2", "host": "Zr", "guest": "La", "share": 0.3, "nitrogen": 0}, "what": "one periodic stack of amorphous Zr₀.₇La₀.₃O₁.₈₅ and InAlAs₂(001), with two interfaces", "formula": "Al24In24La14Zr33As40O99", "method": "A stack is periodic, with two abrupt interfaces on InAlAs₂(001), and has no native oxide, interlayer, hydrogen or fixed charge. Both of the channel's faces end in Al and In. The insulator has just enough extra anions to take the electrons of the faces' cut bonds. The channel is an unstrained, ordered cell of eight atoms, and not a random alloy. The insulator was melted and quenched between the faces by the learned potential PET-MAD, with every mass set to 25 u, under restraints that keep the channel whole, its back bonds free of anions, the anions apart and the film unpolarised. Then r²SCAN relaxed it for up to about eight steps at one k-point, with the channel's inner planes held, and lined up the two sides by the potentials at their atoms. The insulator's edges are medians over 6 cells of the glass alone, which PET-MAD quenched and r²SCAN relaxed. They are from PBE0 with 1/ε∞ of exact exchange, in one snapshot of PET-MAD's zero-point and 300 K vibrations. The channel's edges are HSE06's at r²SCAN's lattice, with the valence edge raised as spin–orbit coupling raises r²SCAN's. The code is our DFT code, but for the channel's lattice and spin–orbit shift and the glass's ε∞, which are VASP's.", "check_against_measurements": {"summary": "This method failed its check, against internal photoemission from one group on 12 channels and photoemission from seven groups on silicon. Between channels, a change in the insulator's conduction edge over the channel's valence edge was 0.68 eV off (root mean square), where 0.5 was allowed and predicting no change gives 0.70. A change of insulator was 0.69 eV off for electrons, against 0.64, and 0.87 for holes, against 0.92. Without silica, both were about twice as far off as predicting no change. Against internal photoemission, the conduction edges of insulators other than silica lay 0.5 eV too low on silicon, on average, and 0.5 eV too high on germanium. Barriers for holes were 0.7 eV too high on average, and Al₂O₃'s and HfO₂'s on silicon 0.9 to 2.3 eV too high. Nine of the alloy channels weren't compared, SiGe among them. The channel's gap, which the barrier for electrons subtracts, is unchecked, as are the density, the permittivity and the bonds.", "properties": {}}, "caveats": ["The potential feels no long-range field, and it sets where the ions near the interface end up, and so the interface's dipole. Melting eight pairs again in r²SCAN moved their mean barriers by up to 0.7 eV, and the standard errors leave that out.", "A stack has a gap if r²SCAN gives it over 0.3 eV at its one k-point. The others are averaged in, and the mean is unsound if they are the majority.", "By our own rule, a cell is partly crystallised if its cations' strongest Bragg peak is over half a perfect crystal's. Glassy ones have 0.15 to 0.4 of it, and some lie between.", "The hybrid's gaps of these glasses can miss those of real films by about 2 eV either way. Silica's is 9.9 eV against a measured 8.9 (Afanas'ev and Stesmans, 2000)."], "this_stack": {"electron_barrier_ev": 1.512, "hole_barrier_ev": 2.857, "r2scan_gap_at_one_k_point_ev": 1.86}, "mean_of_all_stacks": {"electron_barrier_ev": 1.54, "hole_barrier_ev": 2.827, "percent_with_a_gap": 100.0}, "partly_crystallised": false, "strongest_bragg_peak_of_the_cations": 0.375, "mean_atom_of_the_channel_faces": {"bonds_to_insulator_anions": 2.062, "bonds_to_insulator_cations": 0.062, "bonds_along_the_face": 0.0, "share_with_under_four_bonds": 0.0}, "largest_force_left_ev_angstrom": 0.559, "quench_ps": 13.8, "structure_from_learned_potential": {"lattice_angstrom": [[11.771, 0.0, 0.0], [0.0, 11.771, 0.0], [0.0, 0.0, 32.472]], "sites_fractional": [["Al", 0.0037, 0.0074, 0.4538], ["In", 0.213, 0.2151, 0.4454], ["Al", 0.9919, 0.4937, 0.4515], ["In", 0.2772, 0.7725, 0.4537], ["Al", 0.4838, 0.9803, 0.4617], ["In", 0.778, 0.2849, 0.4457], ["Al", 0.5031, 0.5104, 0.4605], ["In", 0.7138, 0.7096, 0.4571], ["As", 0.108, 0.3728, 0.4051], ["As", 0.3841, 0.1142, 0.4102], ["As", 0.1156, 0.8726, 0.4104], ["As", 0.3902, 0.6257, 0.4097], ["As", 0.6069, 0.3818, 0.4094], ["As", 0.8877, 0.1268, 0.4067], ["As", 0.6087, 0.8683, 0.4132], ["As", 0.8792, 0.6276, 0.4092], ["Al", 0.9981, 0.2485, 0.3602], ["In", 0.2478, 0.9967, 0.3624], ["Al", 0.9983, 0.7502, 0.3638], ["In", 0.2521, 0.5012, 0.3637], ["Al", 0.4969, 0.2483, 0.3644], ["In", 0.7452, 0.9952, 0.365], ["Al", 0.5004, 0.7494, 0.3632], ["In", 0.7474, 0.5001, 0.3625], ["As", 0.1142, 0.125, 0.3172], ["As", 0.3858, 0.375, 0.3172], ["As", 0.1142, 0.625, 0.3172], ["As", 0.3858, 0.875, 0.3172], ["As", 0.6142, 0.125, 0.3172], ["As", 0.8858, 0.375, 0.3172], ["As", 0.6142, 0.625, 0.3172], ["As", 0.8858, 0.875, 0.3172], ["Al", 0.0, 0.0, 0.2719], ["In", 0.25, 0.25, 0.2719], ["Al", 0.0, 0.5, 0.2719], ["In", 0.25, 0.75, 0.2719], ["Al", 0.5, 0.0, 0.2719], ["In", 0.75, 0.25, 0.2719], ["Al", 0.5, 0.5, 0.2719], ["In", 0.75, 0.75, 0.2719], ["As", 0.1142, 0.375, 0.2266], ["As", 0.3858, 0.125, 0.2266], ["As", 0.1142, 0.875, 0.2266], ["As", 0.3858, 0.625, 0.2266], ["As", 0.6142, 0.375, 0.2266], ["As", 0.8858, 0.125, 0.2266], ["As", 0.6142, 0.875, 0.2266], ["As", 0.8858, 0.625, 0.2266], ["Al", 0.0, 0.25, 0.1812], ["In", 0.25, 0.0, 0.1812], ["Al", 0.0, 0.75, 0.1812], ["In", 0.25, 0.5, 0.1812], ["Al", 0.5, 0.25, 0.1812], ["In", 0.75, 0.0, 0.1812], ["Al", 0.5, 0.75, 0.1812], ["In", 0.75, 0.5, 0.1812], ["As", 0.1142, 0.125, 0.1359], ["As", 0.3858, 0.375, 0.1359], ["As", 0.1142, 0.625, 0.1359], ["As", 0.3858, 0.875, 0.1359], ["As", 0.6142, 0.125, 0.1359], ["As", 0.8858, 0.375, 0.1359], ["As", 0.6142, 0.625, 0.1359], ["As", 0.8858, 0.875, 0.1359], ["Al", 0.992, 0.002, 0.0907], ["In", 0.2555, 0.2447, 0.093], ["Al", 0.9975, 0.5019, 0.0897], ["In", 0.2461, 0.7528, 0.091], ["Al", 0.5064, 0.9915, 0.0901], ["In", 0.7473, 0.2565, 0.0889], ["Al", 0.5055, 0.498, 0.0915], ["In", 0.7449, 0.7577, 0.0875], ["As", 0.1211, 0.3727, 0.0493], ["As", 0.3963, 0.1265, 0.0474], ["As", 0.1076, 0.8806, 0.0458], ["As", 0.3883, 0.6243, 0.0501], ["As", 0.619, 0.3865, 0.0401], ["As", 0.8791, 0.1269, 0.043], ["As", 0.619, 0.887, 0.0396], ["As", 0.8885, 0.6288, 0.0402], ["Al", 0.027, 0.2338, 0.0051], ["In", 0.2401, 0.0211, 0.0071], ["Al", 0.0007, 0.7623, 0.9954], ["In", 0.2904, 0.4609, 0.0107], ["Al", 0.4968, 0.2561, 0.9978], ["In", 0.7342, 0.0864, 0.982], ["Al", 0.4983, 0.7445, 0.0025], ["In", 0.7157, 0.5537, 0.9935], ["O", 0.0826, 0.3204, 0.7987], ["La", 0.8432, 0.3951, 0.5449], ["Zr", 0.4277, 0.8448, 0.6732], ["Zr", 0.6088, 0.6453, 0.5558], ["O", 0.2083, 0.7718, 0.8899], ["O", 0.0218, 0.0689, 0.6729], ["O", 0.5682, 0.644, 0.9711], ["Zr", 0.0993, 0.9163, 0.6897], ["Zr", 0.1653, 0.0973, 0.9177], ["O", 0.9865, 0.3786, 0.7259], ["O", 0.5289, 0.228, 0.6397], ["O", 0.2626, 0.9533, 0.6661], ["O", 0.4147, 0.4337, 0.4928], ["O", 0.3079, 0.2825, 0.8199], ["Zr", 0.5776, 0.6216, 0.9014], ["Zr", 0.8425, 0.9885, 0.7613], ["La", 0.6613, 0.618, 0.6737], ["O", 0.3917, 0.4096, 0.7381], ["O", 0.4763, 0.1453, 0.8757], ["La", 0.3847, 0.0926, 0.6098], ["O", 0.6768, 0.9488, 0.9487], ["O", 0.7966, 0.9411, 0.5713], ["Zr", 0.8354, 0.5348, 0.8801], ["O", 0.4812, 0.0179, 0.6902], ["O", 0.2448, 0.4895, 0.564], ["O", 0.9667, 0.6368, 0.8919], ["Zr", 0.9044, 0.0456, 0.868], ["O", 0.4005, 0.6595, 0.8918], ["Zr", 0.6484, 0.3534, 0.6197], ["Zr", 0.6053, 0.1753, 0.535], ["O", 0.9542, 0.3202, 0.9713], ["Zr", 0.3143, 0.0581, 0.7201], ["O", 0.391, 0.8864, 0.4866], ["La", 0.8759, 0.3164, 0.7945], ["O", 0.3286, 0.1825, 0.6735], ["Zr", 0.3103, 0.587, 0.6222], ["La", 0.3498, 0.4167, 0.9078], ["O", 0.461, 0.8816, 0.6137], ["O", 0.0369, 0.7942, 0.8402], ["O", 0.54, 0.4522, 0.8988], ["O", 0.6711, 0.7265, 0.6076], ["O", 0.7466, 0.2426, 0.6662], ["O", 0.2333, 0.7221, 0.5903], ["O", 0.7315, 0.2378, 0.5826], ["La", 0.7675, 0.6521, 0.7817], ["O", 0.5644, 0.049, 0.5744], ["O", 0.0483, 0.8366, 0.6386], ["Zr", 0.029, 0.8013, 0.9019], ["O", 0.9897, 0.2483, 0.5638], ["O", 0.1151, 0.7429, 0.961], ["O", 0.9819, 0.6897, 0.7727], ["Zr", 0.1331, 0.301, 0.8574], ["O", 0.648, 0.4788, 0.5724], ["Zr", 0.8435, 0.3829, 0.6888], ["Zr", 0.0391, 0.2037, 0.7117], ["O", 0.9488, 0.9868, 0.8109], ["La", 0.5494, 0.9071, 0.7632], ["O", 0.0314, 0.766, 0.5493], ["O", 0.1153, 0.1367, 0.9797], ["Zr", 0.3594, 0.1124, 0.8327], ["O", 0.7879, 0.4487, 0.6349], ["O", 0.5724, 0.7906, 0.7001], ["La", 0.3326, 0.6695, 0.7472], ["O", 0.8136, 0.1354, 0.9234], ["O", 0.206, 0.4586, 0.8586], ["O", 0.9808, 0.3937, 0.8746], ["La", 0.0778, 0.586, 0.8292], ["O", 0.3438, 0.418, 0.6338], ["O", 0.1634, 0.9988, 0.743], ["O", 0.578, 0.1683, 0.9656], ["O", 0.0163, 0.1796, 0.8855], ["O", 0.278, 0.943, 0.5675], ["O", 0.5599, 0.0802, 0.4885], ["Zr", 0.1274, 0.6097, 0.5394], ["O", 0.915, 0.1555, 0.7485], ["O", 0.2253, 0.2676, 0.5067], ["O", 0.3728, 0.6767, 0.6707], ["O", 0.8771, 0.5179, 0.8184], ["O", 0.2947, 0.0133, 0.944], ["O", 0.157, 0.549, 0.6494], ["Zr", 0.3815, 0.806, 0.5498], ["O", 0.2192, 0.2642, 0.9115], ["O", 0.6136, 0.5616, 0.7475], ["O", 0.6994, 0.0109, 0.644], ["O", 0.8394, 0.5676, 0.705], ["La", 0.4882, 0.9748, 0.9231], ["O", 0.7425, 0.8544, 0.7797], ["O", 0.9756, 0.2826, 0.6571], ["O", 0.0813, 0.5683, 0.4841], ["Zr", 0.6365, 0.905, 0.5965], ["O", 0.2023, 0.2304, 0.7327], ["O", 0.2049, 0.1022, 0.8552], ["O", 0.9564, 0.8967, 0.732], ["O", 0.0434, 0.9741, 0.9062], ["Zr", 0.9029, 0.2839, 0.917], ["O", 0.6942, 0.6098, 0.8539], ["Zr", 0.1295, 0.8657, 0.5874], ["Zr", 0.6257, 0.1238, 0.6867], ["La", 0.6298, 0.2722, 0.8756], ["La", 0.8714, 0.1145, 0.6178], ["O", 0.469, 0.261, 0.5563], ["Zr", 0.241, 0.3605, 0.7696], ["Zr", 0.7524, 0.8159, 0.925], ["O", 0.2243, 0.749, 0.8032], ["O", 0.0435, 0.0119, 0.5697], ["Zr", 0.3379, 0.3582, 0.5376], ["O", 0.7252, 0.267, 0.5052], ["O", 0.3685, 0.8679, 0.7326], ["O", 0.4566, 0.7398, 0.8001], ["O", 0.3979, 0.807, 0.9687], ["O", 0.5666, 0.4415, 0.6683], ["O", 0.7712, 0.719, 0.5203], ["O", 0.3943, 0.3464, 0.9775], ["Zr", 0.3503, 0.7777, 0.8453], ["O", 0.5418, 0.2503, 0.7209], ["O", 0.0137, 0.5023, 0.5672], ["Zr", 0.2777, 0.7091, 0.9414], ["O", 0.8916, 0.4069, 0.4751], ["O", 0.5559, 0.8149, 0.5438], ["O", 0.7502, 0.3626, 0.7408], ["O", 0.5947, 0.6001, 0.4885], ["O", 0.2657, 0.7132, 0.5137], ["O", 0.8083, 0.1738, 0.8426], ["O", 0.2693, 0.5462, 0.9538], ["O", 0.1849, 0.5251, 0.7626], ["Zr", 0.8807, 0.8422, 0.5331], ["Zr", 0.4231, 0.3271, 0.6787], ["O", 0.7484, 0.6263, 0.9304], ["O", 0.7715, 0.3902, 0.9067], ["O", 0.9124, 0.927, 0.4838], ["O", 0.4035, 0.0713, 0.7748], ["O", 0.096, 0.0993, 0.4804], ["O", 0.4447, 0.6431, 0.5768], ["O", 0.593, 0.7978, 0.8989], ["Zr", 0.5848, 0.3931, 0.7551], ["La", 0.1118, 0.3799, 0.6126], ["Zr", 0.1126, 0.1525, 0.5428], ["O", 0.1441, 0.7675, 0.7234], ["Zr", 0.0689, 0.8374, 0.7815], ["O", 0.9049, 0.808, 0.9579], ["O", 0.6204, 0.3469, 0.8114], ["O", 0.8476, 0.8831, 0.8823], ["La", 0.0413, 0.5966, 0.7102], ["O", 0.2274, 0.2186, 0.5833], ["O", 0.394, 0.9378, 0.8547], ["O", 0.6908, 0.0502, 0.7383]]}, "structure_after_r2scan": {"lattice_angstrom": [[11.771, 0.0, 0.0], [0.0, 11.771, 0.0], [0.0, 0.0, 32.472]], "sites_fractional": [["Al", 0.0074, 0.0026, 0.4523], ["In", 0.2153, 0.2133, 0.4452], ["Al", 0.9928, 0.4934, 0.4513], ["In", 0.2782, 0.7669, 0.453], ["Al", 0.4866, 0.9745, 0.4597], ["In", 0.7818, 0.2843, 0.445], ["Al", 0.5078, 0.5044, 0.4598], ["In", 0.7192, 0.7091, 0.4582], ["As", 0.1096, 0.371, 0.4055], ["As", 0.3862, 0.1144, 0.4101], ["As", 0.1187, 0.8682, 0.4095], ["As", 0.393, 0.6221, 0.4094], ["As", 0.6096, 0.3775, 0.4087], ["As", 0.8897, 0.1249, 0.4065], ["As", 0.6126, 0.8629, 0.4123], ["As", 0.881, 0.6284, 0.4091], ["Al", 0.9986, 0.2481, 0.3604], ["In", 0.2489, 0.9974, 0.3625], ["Al", 0.9985, 0.7494, 0.3633], ["In", 0.2521, 0.5006, 0.3638], ["Al", 0.4972, 0.2473, 0.3639], ["In", 0.7456, 0.9947, 0.3652], ["Al", 0.5006, 0.7478, 0.363], ["In", 0.7483, 0.5008, 0.3628], ["As", 0.1142, 0.125, 0.3172], ["As", 0.3858, 0.375, 0.3172], ["As", 0.1142, 0.625, 0.3172], ["As", 0.3858, 0.875, 0.3172], ["As", 0.6142, 0.125, 0.3172], ["As", 0.8858, 0.375, 0.3172], ["As", 0.6142, 0.625, 0.3172], ["As", 0.8858, 0.875, 0.3172], ["Al", 0.0, 0.0, 0.2719], ["In", 0.25, 0.25, 0.2719], ["Al", 0.0, 0.5, 0.2719], ["In", 0.25, 0.75, 0.2719], ["Al", 0.5, 0.0, 0.2719], ["In", 0.75, 0.25, 0.2719], ["Al", 0.5, 0.5, 0.2719], ["In", 0.75, 0.75, 0.2719], ["As", 0.1142, 0.375, 0.2266], ["As", 0.3858, 0.125, 0.2266], ["As", 0.1142, 0.875, 0.2266], ["As", 0.3858, 0.625, 0.2266], ["As", 0.6142, 0.375, 0.2266], ["As", 0.8858, 0.125, 0.2266], ["As", 0.6142, 0.875, 0.2266], ["As", 0.8858, 0.625, 0.2266], ["Al", 0.0, 0.25, 0.1812], ["In", 0.25, 0.0, 0.1812], ["Al", 0.0, 0.75, 0.1812], ["In", 0.25, 0.5, 0.1812], ["Al", 0.5, 0.25, 0.1812], ["In", 0.75, 0.0, 0.1812], ["Al", 0.5, 0.75, 0.1812], ["In", 0.75, 0.5, 0.1812], ["As", 0.1142, 0.125, 0.1359], ["As", 0.3858, 0.375, 0.1359], ["As", 0.1142, 0.625, 0.1359], ["As", 0.3858, 0.875, 0.1359], ["As", 0.6142, 0.125, 0.1359], ["As", 0.8858, 0.375, 0.1359], ["As", 0.6142, 0.625, 0.1359], ["As", 0.8858, 0.875, 0.1359], ["Al", 0.9943, 0.0004, 0.0906], ["In", 0.2568, 0.2437, 0.0928], ["Al", 0.9987, 0.5005, 0.0894], ["In", 0.2476, 0.7513, 0.0916], ["Al", 0.5085, 0.9901, 0.0897], ["In", 0.7497, 0.2546, 0.089], ["Al", 0.5076, 0.4967, 0.0913], ["In", 0.7485, 0.7549, 0.087], ["As", 0.1208, 0.3698, 0.049], ["As", 0.4012, 0.1277, 0.0473], ["As", 0.1111, 0.8784, 0.0457], ["As", 0.3916, 0.6253, 0.0506], ["As", 0.6237, 0.3863, 0.0401], ["As", 0.8814, 0.1248, 0.0434], ["As", 0.6224, 0.8848, 0.039], ["As", 0.8927, 0.6275, 0.0389], ["Al", 0.0286, 0.2302, 0.0043], ["In", 0.2476, 0.0171, 0.0081], ["Al", 0.0043, 0.7638, 0.9944], ["In", 0.2897, 0.4634, 0.0123], ["Al", 0.501, 0.2582, 0.9975], ["In", 0.7355, 0.0841, 0.983], ["Al", 0.5035, 0.7396, 0.0019], ["In", 0.7246, 0.5471, 0.9914], ["O", 0.0855, 0.3277, 0.7995], ["La", 0.8506, 0.3825, 0.5454], ["Zr", 0.4233, 0.8253, 0.6674], ["Zr", 0.6135, 0.6322, 0.5543], ["O", 0.2085, 0.7657, 0.8876], ["O", 0.0107, 0.0411, 0.6679], ["O", 0.5753, 0.6394, 0.9709], ["Zr", 0.1054, 0.9016, 0.6885], ["Zr", 0.1686, 0.0938, 0.9198], ["O", 0.9912, 0.3714, 0.7213], ["O", 0.5357, 0.2137, 0.638], ["O", 0.2591, 0.9245, 0.655], ["O", 0.4204, 0.4261, 0.4919], ["O", 0.3061, 0.2521, 0.8121], ["Zr", 0.5825, 0.6196, 0.902], ["Zr", 0.8452, 0.9781, 0.7606], ["La", 0.6655, 0.6037, 0.6719], ["O", 0.3997, 0.4049, 0.7353], ["O", 0.4903, 0.1296, 0.8723], ["La", 0.3928, 0.0785, 0.6059], ["O", 0.6781, 0.9498, 0.9474], ["O", 0.8025, 0.9308, 0.5698], ["Zr", 0.8403, 0.5308, 0.88], ["O", 0.4871, 0.9982, 0.6826], ["O", 0.2496, 0.4805, 0.5622], ["O", 0.9683, 0.642, 0.8839], ["Zr", 0.9018, 0.0501, 0.8761], ["O", 0.4025, 0.6556, 0.8921], ["Zr", 0.6548, 0.3388, 0.6179], ["Zr", 0.6129, 0.1637, 0.5329], ["O", 0.9615, 0.3152, 0.9695], ["Zr", 0.3366, 0.0426, 0.7161], ["O", 0.3945, 0.88, 0.4846], ["La", 0.8823, 0.2892, 0.7939], ["O", 0.3374, 0.1643, 0.6704], ["Zr", 0.318, 0.569, 0.6188], ["La", 0.3463, 0.4219, 0.9113], ["O", 0.4657, 0.8659, 0.6093], ["O", 0.038, 0.8242, 0.8366], ["O", 0.5371, 0.4528, 0.8997], ["O", 0.6747, 0.7137, 0.606], ["O", 0.7524, 0.223, 0.6653], ["O", 0.2443, 0.713, 0.5899], ["O", 0.7357, 0.2239, 0.5807], ["La", 0.7681, 0.6265, 0.7804], ["O", 0.5724, 0.0348, 0.5714], ["O", 0.047, 0.8184, 0.6398], ["Zr", 0.0321, 0.8014, 0.898], ["O", 0.9976, 0.2319, 0.5612], ["O", 0.1174, 0.7471, 0.9594], ["O", 0.9833, 0.6547, 0.7723], ["Zr", 0.1601, 0.2725, 0.8529], ["O", 0.6532, 0.4665, 0.5716], ["Zr", 0.8476, 0.3639, 0.6883], ["Zr", 0.0509, 0.1787, 0.7052], ["O", 0.8925, 0.031, 0.8149], ["La", 0.5587, 0.8832, 0.7574], ["O", 0.044, 0.7575, 0.5517], ["O", 0.1221, 0.1325, 0.9811], ["Zr", 0.3724, 0.0931, 0.8305], ["O", 0.8004, 0.4242, 0.6316], ["O", 0.5675, 0.773, 0.6969], ["La", 0.3422, 0.6488, 0.7445], ["O", 0.836, 0.1248, 0.9295], ["O", 0.2289, 0.4356, 0.8532], ["O", 0.9905, 0.4041, 0.8782], ["La", 0.0789, 0.5395, 0.8279], ["O", 0.3603, 0.401, 0.6281], ["O", 0.1685, 0.0368, 0.7255], ["O", 0.5841, 0.1738, 0.9645], ["O", 0.0268, 0.1795, 0.8828], ["O", 0.2841, 0.9353, 0.5633], ["O", 0.5669, 0.073, 0.4853], ["Zr", 0.1314, 0.6028, 0.5391], ["O", 0.9228, 0.1441, 0.7421], ["O", 0.234, 0.2573, 0.5065], ["O", 0.3789, 0.6565, 0.6683], ["O", 0.8704, 0.491, 0.8185], ["O", 0.2976, 0.0066, 0.9443], ["O", 0.1663, 0.5295, 0.6466], ["Zr", 0.3876, 0.7964, 0.5477], ["O", 0.2285, 0.2588, 0.9113], ["O", 0.6135, 0.5486, 0.7453], ["O", 0.7037, 0.9937, 0.642], ["O", 0.8407, 0.5509, 0.7013], ["La", 0.4905, 0.9686, 0.9213], ["O", 0.7533, 0.8321, 0.7728], ["O", 0.9831, 0.2607, 0.6536], ["O", 0.083, 0.5687, 0.4833], ["Zr", 0.6442, 0.8912, 0.5942], ["O", 0.2025, 0.2611, 0.7201], ["O", 0.218, 0.0942, 0.8568], ["O", 0.9839, 0.8942, 0.7396], ["O", 0.0448, 0.974, 0.9075], ["Zr", 0.9084, 0.2889, 0.914], ["O", 0.6963, 0.6024, 0.8537], ["Zr", 0.1441, 0.8574, 0.5921], ["Zr", 0.6311, 0.1089, 0.6836], ["La", 0.6282, 0.2805, 0.8768], ["La", 0.8771, 0.0962, 0.6155], ["O", 0.476, 0.2479, 0.5541], ["Zr", 0.2465, 0.3552, 0.7649], ["Zr", 0.7567, 0.8152, 0.9255], ["O", 0.2271, 0.7178, 0.803], ["O", 0.0483, 0.9938, 0.5687], ["Zr", 0.3462, 0.3491, 0.5371], ["O", 0.7324, 0.2577, 0.504], ["O", 0.3632, 0.8622, 0.7262], ["O", 0.4584, 0.731, 0.7971], ["O", 0.4035, 0.804, 0.9683], ["O", 0.577, 0.4226, 0.6684], ["O", 0.7843, 0.7146, 0.5196], ["O", 0.3949, 0.3487, 0.9794], ["Zr", 0.3515, 0.7623, 0.8437], ["O", 0.5392, 0.2311, 0.7192], ["O", 0.02, 0.4899, 0.5654], ["Zr", 0.2786, 0.7125, 0.9409], ["O", 0.8918, 0.4069, 0.4744], ["O", 0.5616, 0.8007, 0.5404], ["O", 0.7539, 0.3478, 0.7414], ["O", 0.6028, 0.592, 0.4872], ["O", 0.2724, 0.702, 0.5123], ["O", 0.8115, 0.2132, 0.858], ["O", 0.2643, 0.5519, 0.9556], ["O", 0.1911, 0.5168, 0.7583], ["Zr", 0.8965, 0.8357, 0.5333], ["Zr", 0.427, 0.3124, 0.6766], ["O", 0.7545, 0.6278, 0.9295], ["O", 0.775, 0.398, 0.913], ["O", 0.9211, 0.9205, 0.4834], ["O", 0.4144, 0.0499, 0.7721], ["O", 0.1015, 0.0934, 0.4784], ["O", 0.451, 0.6276, 0.5742], ["O", 0.5962, 0.7943, 0.8986], ["Zr", 0.5856, 0.3777, 0.7526], ["La", 0.1159, 0.362, 0.6102], ["Zr", 0.1209, 0.134, 0.5418], ["O", 0.1516, 0.75, 0.7211], ["Zr", 0.0746, 0.7912, 0.7793], ["O", 0.9073, 0.8066, 0.9573], ["O", 0.6039, 0.3366, 0.81], ["O", 0.8508, 0.8816, 0.8826], ["La", 0.0462, 0.5724, 0.7055], ["O", 0.2323, 0.2032, 0.5823], ["O", 0.3935, 0.9231, 0.8533], ["O", 0.695, 0.0339, 0.7358]]}, "definitions": "The barrier for holes is the channel's valence edge less the insulator's, and that for electrons is the insulator's conduction edge less the channel's. By our own rule, the glass's valence edge passes over one filled level for every 20 anions, which in oxides usually puts it 0.2 to 0.7 eV under the highest, and with nitrogen can put it further. Its conduction edge passes over up to as many empty levels that are spread over fewer than ten atoms.", "run_times": ["r²SCAN and HSE06 on the channel's crystal in our DFT code (8 atoms): 322 s on 16 vCPUs (Intel Xeon).", "melt, quench and vibrations of the glass with PET-MAD, 6 runs (97 atoms): 1,274 to 2,112 s each on 4 vCPUs (AMD EPYC, Intel Xeon).", "r²SCAN relaxation of the glass in our DFT code, 6 runs (97 atoms): 145 to 419 s each on 16 vCPUs (AMD EPYC).", "levels of the glass in our DFT code, once with HSE06 and twice with dielectric-dependent PBE0, 6 runs (97 atoms): 240 to 477 s each on 16 vCPUs (AMD EPYC, Intel Xeon).", "melt and quench of the insulator on the channel with PET-MAD, 10 runs (234 atoms): 536 to 1,420 s each on 16 vCPUs (AMD EPYC, Intel Xeon).", "r²SCAN relaxation of the stack in our DFT code, 10 runs (234 atoms): 281 to 722 s each on 16 vCPUs (AMD EPYC, Intel Xeon)."]}